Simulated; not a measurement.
{"formula": "YScFe10", "space_group": "Pmmm", "property": "magnetic ground state among collinear orders", "method": {"name": "r²SCAN", "program": "dft", "known_error": "On metals of V to Ni other than oxides and halides in our tests, it told rightly whether a magnet has a net moment or is an antiferromagnet in 82 of 96, made strong magnets' net moments 14% too large on average, and gave moments to 13 of 22 that have no magnetic order. Its competing phases and elements may have used any of our builds. Put on one zero, their energies agreed within 0.13 meV per atom in nine of ten, but about one magnetic run in fifty ended in another state."}, "notes": ["The moments are spins alone, and a site's is that within a sphere whose radius is about 0.4 of its atom's shortest bond.", "A label such as Fe1 counts that element's sites, in the structure's order.", "Moments that are too large can reverse the polarisation's sign, as they do in iron.", "r²SCAN puts the magnetic metals Cr, Fe and Co too low in energy beside many of their compounds, so one that has been made can seem unstable, most of all where that element is among its competing phases.", "In our tests r²SCAN made most magnetic metals' net moments too large, a few by over half. A weak moment can be several times too large, and even a large one may not be real."], "caution": "Some of these results are doubtful; see the notes after them.", "structure": {"cell": {"a": 3.961, "b": 5.023, "c": 8.724}, "sites": [["Y", "1a", 0, 0, 0], ["Sc", "1g", 0, 0.5, 0.5], ["Fe", "1d", 0.5, 0, 0.5], ["Fe", "1f", 0.5, 0.5, 0], ["Fe", "2q", 0, 0, 0.3397], ["Fe", "2r", 0, 0.5, 0.1758], ["Fe", "4v", 0.5, 0.2516, 0.255]], "relaxed_in": "r²SCAN", "starting_structure": "a calculated one from the Alexandria database"}, "values": {"magnetic_order": "ferrimagnetic", "kind_of_order_is_decided_in_this_method": true, "net_moment_μB_per_formula_unit": 23.92, "magnetisation_T": 1.61, "site_moments_μB": {"Y": -0.37, "Sc": -0.53, "Fe1": 2.64, "Fe2": 2.87, "Fe3": 2.67, "Fe4": 2.68, "Fe5": 2.72}, "spin_polarisation_at_fermi_level_percent": -61, "list_of_orders": [{"order": "parallel spins on Fe1, Fe2, Fe3, Fe4 and Fe5 with Sc opposed", "energy_meV_per_magnetic_atom": 0}, {"order": "spins opposed in all of the Fe1–Fe3 pairs at 2.42 Å, none of the Fe3–Fe5 pairs at 2.46 Å, none of the Fe2–Fe4 pairs at 2.50 Å and none of the Fe3–Fe3 pairs at 2.80 Å", "energy_meV_per_magnetic_atom": 99}, {"order": "spins opposed in none of the Fe1–Fe3 pairs at 2.42 Å, none of the Fe3–Fe5 pairs at 2.46 Å, all of the Fe2–Fe4 pairs at 2.50 Å and none of the Fe3–Fe3 pairs at 2.80 Å", "energy_meV_per_magnetic_atom": 99}]}, "ground_state": {"method": "r²SCAN", "program": "dft", "energy_above_hull_meV_per_atom": 59}, "notes_on_the_results": {"notes": ["By their coarse meshes of k-points, the list's energies can be several meV off.", "The polarisation is averaged over about 0.1 eV, and is negative since it favours the minority spin.", "This is the lowest state found from 37 collinear starts. The list's distances and energies, per Fe, are from rougher runs with fewer k-points, on the structure relaxed from parallel spins. With the two compared states relaxed and with the full k-points, the best other state whose large spins aren't parallel (spins opposed in none of the Fe1–Fe3 pairs at 2.42 Å, none of Fe3–Fe5 at 2.46 Å, all of Fe2–Fe4 at 2.50 Å and none of Fe3–Fe3 at 2.80 Å) lies 97 meV per Fe higher. The list leaves out further states, from +112 up."]}}